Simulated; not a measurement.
{"fragment": "HBr", "formula": "HBr", "face": "γ-TiAl(110)", "about": "Part of a network of reactions for the thermal atomic layer deposition of TiAl on itself. The slab was cut from the crystal at rev-vdW-DF2's lattice (a = 2.808, c = 4.064 Å), and is 8.4 Å thick, with its lowest 57% of atoms held and Al outermost. Its indices are those of the usual four-atom cell, whose a is √2 times that one. In rev-vdW-DF2 it had the lowest surface energy, by only 1 to 3%, of 8 endings of 5 low-index faces that aren't polar, each in its smallest cell, at chemical potentials midway between those of the film's equilibria with its two neighbouring solids. In rev-vdW-DF2's tests of this slab with Cl, CO and an adatom, a finer k-mesh than the energies' moved an energy of adsorption by up to 0.02 eV (1.3%), a wider cell (where the site was the same) by 0.02 eV (1.4%), and more held layers by 0.09 eV (6.0%), where the percentages are of those energies' mean size. The film is taken to be this form of the crystal, though it may grow in another, or be amorphous. The clean slab has no moment in rev-vdW-DF2, but r²SCAN+rVV10 has a magnetic state that is 5 meV an atom lower, which isn't used.", "method": "Plane-wave PAW DFT. rev-vdW-DF2 made the structures and vibrations, from starts that learned potentials proposed, and r²SCAN+rVV10, optB88-vdW and RPBE are single points on those structures. optB88-vdW is close kin to rev-vdW-DF2, so their agreement shows little, and RPBE has no dispersion, so it binds large fragments too weakly. A star marks what is adsorbed. Each fragment is alone in its cell on a clean face, where a film that grows is crowded and rough. Energies are electronic, with no zero-point energy unless they say so. The slab is Al48Ti36, with its lowest 48 atoms held, in a cell of 1.37 nm² by 25 Å, with a dipole correction. Its k-mesh is 2×2 shifted for structures and 3×3 for energies, which are extrapolated from a Gaussian smearing of 0.2 eV. Each energy had a search for lower electronic states. rev-vdW-DF2's also tested for a magnet, and the other methods have spin only where it found one. Free molecules and solids were relaxed in rev-vdW-DF2 too, in cells and meshes of their own, and each method has one cutoff for them and the slab. Atoms count as bonded within 1.22 times the sum of their covalent radii plus 0.1 Å, and hollows of different stacking aren't told apart. Wavenumbers are with the slab held still, so by the reduced mass the stretch of a bond to one of its atoms is too low, by up to about half where that atom is much the lighter.", "search": "The learned potential PET-MAD relaxed 32 starts, which were made by docking it at random sites. It then tried 16 changes to the lowest. Another learned potential relaxed 48 more starts. DFT relaxed 5 of the proposed structures.", "known_errors": ["Against 9 binding energies of H, O and small molecules on Ru, Rh and Ir, derived from measurements, the mean absolute error was 0.33 eV (29% of the mean size) in rev-vdW-DF2, 0.49 (43%) in r²SCAN+rVV10, 0.33 (29%) in optB88-vdW and 0.29 (25%) in RPBE. In rev-vdW-DF2, all of them were too strong. RPBE's error is mostly that of NH₃ and two alkanes, which it binds too weakly or not at all. In rev-vdW-DF2, 7 differences between them of over 0.2 eV (0.61 on average) were 25% off, and 100% had the right sign. So rev-vdW-DF2 missed our pass mark (0.2 eV and 25%, with differences under 50% off and 85% right in sign). Trends between faces are barely tested. No measured case had a halogen, a precursor or a large ligand, or was on Mo or a compound.", "A random 75 early fragments were searched again, about three times as hard and from another seed. In rev-vdW-DF2 that found a state over 0.1 eV lower (3% of a mean formation energy) in 6 of them, by at most 0.8 eV. The larger ones among them had had about 50 to 65 starts on PET-MAD, where later ones have 112."], "first_starts_that_became_something_else_on_PET-MAD": {"Br* + H*": 22}, "adsorption_energy_eV": {"reaction": "HBr(g) → HBr*", "rev-vdW-DF2": -0.29, "r²SCAN+rVV10": -0.28, "optB88-vdW": -0.32, "RPBE": -0.01, "range": "0.31 eV, 138% of their mean size (0.04 eV without RPBE)", "signs": "too near zero to tell"}, "desorption": {"about": "Whole, by detailed balance with an ideal gas, assuming that every collision sticks with no barrier, on 15 sites a nm². It may react sooner. The adsorbate's atoms vibrate harmonically on a rigid slab, with imaginary modes and those under 50 cm⁻¹ raised to that, which understates the entropy of what is loosely bound.", "°C": [200, 300, 400], "rev-vdW-DF2_zero_point_change_on_adsorbing_eV": 0.0, "free_energy_of_adsorption_at_10_Pa_eV": {"rev-vdW-DF2": [0.7, 0.91, 1.11], "r²SCAN+rVV10": [0.72, 0.92, 1.12], "optB88-vdW": [0.68, 0.88, 1.08]}, "log10_rate_constant_per_s": {"rev-vdW-DF2": [11.5, 11.9, 12.2], "r²SCAN+rVV10": [11.6, 12.0, 12.3], "optB88-vdW": [11.2, 11.7, 12.0], "range": [0.4, 0.3, 0.3]}, "unbound_at_this_structure_or_too_weakly_bound_for_a_rate_in": ["RPBE"]}, "in_rev-vdW-DF2": {"bonded": "no bond to the slab", "bonds_to_the_slab_Å": "none, and the nearest contact is 2.65 Å", "own_bonds_Å": {"Br1–H2": 1.49}, "bader_charge_e": -0.16, "bader_charges_e": {"Br1": -0.25, "H2": 0.08}, "work_function_eV": {"clean": 4.29, "with_it": 4.55}, "largest_move_of_a_slab_atom_Å": 0.04, "wavenumbers_cm-1": "11 11 37 274 291 1899", "structure_Å": "Br1 0.00 0.00 3.14; H2 -0.01 -0.01 1.65"}, "run_times": ["a search for a fragment's poses with the learned potential PET-MAD (86 atoms): 185 s on 16 vCPUs (AMD EPYC).", "relaxations with a learned potential, and not DFT (86 atoms): 4 s on one shared H100.", "rev-vdW-DF2 relaxation of a slab, 6 runs (84 to 86 atoms): 24 to 222 s each on 16 vCPUs (AMD EPYC, Intel Xeon).", "rev-vdW-DF2 single point on a slab, with a search for lower electronic states, 3 runs (84 to 86 atoms): 22 to 260 s each on 16 vCPUs (AMD EPYC).", "r²SCAN+rVV10 single point on a slab, with a search for lower electronic states, 2 runs (84 to 86 atoms): 85 to 105 s each on 16 vCPUs (AMD EPYC).", "optB88-vdW single point on a slab, with a search for lower electronic states, 2 runs (84 to 86 atoms): 35 to 86 s each on 16 vCPUs (AMD EPYC, Intel Xeon).", "RPBE single point on a slab, with a search for lower electronic states, 2 runs (84 to 86 atoms): 26 to 44 s each on 16 vCPUs (AMD EPYC).", "rev-vdW-DF2 force constants of an adsorbate by finite differences in the DFT code (86 atoms): 214 s on 16 vCPUs (Intel Xeon)."]}